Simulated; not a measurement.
{"formula": "Sc4Ru3Al", "space_group": "P4/mmm", "property": "electric field gradients and quadrupole couplings", "method": {"name": "r²SCAN", "program": "dft", "known_error": "In our tests on 74 crystals, 83 quadrupole couplings of various elements lay typically 10% from the measured ones, and within 25% four times in five, though small ones can be far off."}, "notes": ["The gradients are for atoms at rest. Vzz is the tensor's principal value of largest size. A coupling is the size of eQVzz/h, for the isotope's tabulated quadrupole moment Q (Stone, IAEA, INDC(NDS)-0833, 2021). A site's number counts its element's sites in the structure's order."], "caution": "Some of these results are doubtful; see the notes after them.", "values": {"sites": {"Sc": {"Vzz_1e21_V_per_m2": -1.15, "asymmetry": 0.28, "isotope": "45Sc", "quadrupole_coupling_size_MHz": 6.11, "highest_NQR_line_MHz": 1.3}, "Ru1": {"Vzz_1e21_V_per_m2": -1.34, "asymmetry": 0.0, "isotope": "101Ru", "quadrupole_coupling_size_MHz": 14.9, "highest_NQR_line_MHz": 4.46}, "Ru2": {"Vzz_1e21_V_per_m2": -5.48, "asymmetry": 0.0, "isotope": "101Ru", "quadrupole_coupling_size_MHz": 61.0, "highest_NQR_line_MHz": 18.3}, "Ru3": {"Vzz_1e21_V_per_m2": 4.6, "asymmetry": 0.0, "isotope": "101Ru", "quadrupole_coupling_size_MHz": 51.2, "highest_NQR_line_MHz": 15.3}, "Al": {"Vzz_1e21_V_per_m2": -0.21, "asymmetry": 0.0, "Vzz_axis": "along c", "isotope": "27Al", "quadrupole_coupling_size_MHz": 0.729, "highest_NQR_line_MHz": 0.219}}}, "structure": {"cell": {"a": 4.553, "c": 6.565}, "sites": [["Sc", "4i", 0, 0.5, 0.2363], ["Ru", "1a", 0, 0, 0], ["Ru", "1b", 0, 0, 0.5], ["Ru", "1c", 0.5, 0.5, 0], ["Al", "1d", 0.5, 0.5, 0.5]], "relaxed_in": "r²SCAN", "starting_structure": "a calculated one from the Alexandria database"}, "ground_state": {"method": "r²SCAN", "program": "dft", "energy_above_hull_meV_per_atom": 25, "magnetic_order": "none"}, "notes_on_the_results": {"notes": ["By Löwdin's projections, Al's p orbital along the axis of Vzz holds 0.90 electrons, and the two across it 0.88 each on average. These counts move charge from anions to cations, so they compare only between sites with like neighbours, and to about 0.03 electron. In our tests an imbalance of under 0.2 electron followed the gradient poorly.", "At Sc, Ru1, Ru2 and Ru3, a coarser mesh of k-points may change the gradient by up to a quarter, or by 0.04 × 10²¹ V/m² where it is small.", "The remaining notes are on the crystal's structure and ground state.", "Another structure of this formula, one built by analogy with a form of Sc₄Ru₃Sn, in space group R-3m, lies 22 meV per atom below the crystal."]}, "run_times": {"this_property": ["r²SCAN single point with electric field gradients (8 atoms, 2,916 k-points): 19 s on 16 vCPUs (Intel Xeon).", "r²SCAN single point with electric field gradients (8 atoms, 1,372 k-points): 31 s on 4 vCPUs (Intel Xeon).", "r²SCAN single point (8 atoms, 640 k-points): 34 s on 4 vCPUs (Intel Xeon).", "Together these used 9.4 vCPU-minutes."]}}